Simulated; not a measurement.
{"formula": "RaGdCuS3", "space_group": "Cmcm", "property": "electric field gradients and quadrupole couplings", "method": {"name": "r²SCAN", "program": "dft", "known_error": "In our tests on 74 crystals, none a known magnet or with a U, 83 quadrupole couplings lay typically 10% from the measured ones, but small ones can be far off, and in four salts with nearly degenerate d orbitals Fe's Mössbauer splittings were mostly 1.6 to 3 times too large."}, "notes": ["The gradients are for atoms at rest. Vzz is the tensor's principal value of largest size. A coupling is the size of eQVzz/h, for the isotope's tabulated quadrupole moment Q (Stone, IAEA, INDC(NDS)-0833, 2021). A site's number counts its element's sites in the structure's order.", "Spin–orbit coupling is left out, which can move the gradients at and beside Gd. In our tests it moved some heavy elements' by next to nothing, and Bi's in Bi₂Se₃ by over half.", "The gradient at Gd is less sure than the known error says: in our tests on three metals, Gd's was 0.4 to 1.6 times the measured one.", "We haven't compared a gradient at Ra with measurement, so the known error doesn't cover it.", "The gradients are those of the magnetic state, whose order, uneven filling of the orbitals or slight distortion can give a site a gradient or an asymmetry that the structure's symmetry forbids. Where it makes a site's atoms differ, the largest is given. An NQR line leaves out the hyperfine field of that order, which would split it.", "The remaining notes are on the crystal's structure and ground state.", "Rough estimates, from structures that learned potentials relaxed, put some other structures of this formula higher, and DFT didn't calculate them.", "Nearly all the compounds of Ra from which the hull is built are copies of like elements' compounds, so a missing competing phase is likelier than usual.", "The gap in r²SCAN is typically 20 to 30% too narrow, by our tests.", "r²SCAN can choose the wrong magnetic order, or give one to a crystal that really has none."], "caution": "Some of these results are doubtful; see the notes after them.", "values": {"sites": {"Ra": {"Vzz_1e21_V_per_m2": -9.05, "asymmetry": 0.77}, "Gd": {"Vzz_1e21_V_per_m2": 4.34, "asymmetry": 0.29, "isotope": "155Gd", "quadrupole_coupling_size_MHz": 133, "highest_NQR_line_MHz": 67.5}, "Cu": {"Vzz_1e21_V_per_m2": -1.52, "asymmetry": 0.26, "Vzz_axis": "along c", "isotope": "63Cu", "quadrupole_coupling_size_MHz": 8.1, "highest_NQR_line_MHz": 4.09}, "S1": {"Vzz_1e21_V_per_m2": 4.63, "asymmetry": 0.92, "isotope": "33S", "quadrupole_coupling_size_MHz": 7.77, "highest_NQR_line_MHz": 4.4}, "S2": {"Vzz_1e21_V_per_m2": 4.47, "asymmetry": 0.01, "isotope": "33S", "quadrupole_coupling_size_MHz": 7.51, "highest_NQR_line_MHz": 3.75}}}, "structure": {"cell": {"a": 4.072, "b": 13.861, "c": 10.363}, "sites": [["Ra", "4c", 0, 0.2576, 0.25], ["Gd", "4a", 0, 0, 0], ["Cu", "4c", 0, 0.5339, 0.25], ["S", "4c", 0, 0.9389, 0.25], ["S", "8f", 0, 0.3709, 0.5643]], "relaxed_in": "r²SCAN", "starting_structure": "a guess, made by putting other elements into another crystal's structure, with its cell estimated from like compounds, by learned potentials and a fit to DFT's volumes"}, "ground_state": {"method": "r²SCAN", "program": "dft", "energy_above_hull_meV_per_atom": 0, "magnetic_order": "antiferromagnetic"}, "notes_on_the_results": {"notes": ["By Löwdin's projections, Cu's d orbitals hold 9.78 electrons, and dxy + dx²−y² − (dxz + dyz)/2 − dz² is +0.02, with z along the axis of Vzz. These counts move charge from anions to cations, so they compare only between sites with like neighbours, and to about 0.03 electron. A positive imbalance makes Vzz more positive, but uneven p orbitals, which aren't counted, often outweigh it.", "Where the asymmetry is near 1, Vzz's sign and axis say little."]}, "run_times": {"this_property": ["r²SCAN single point with electric field gradients (24 atoms, 72 k-points, spin-polarised): 3.5 min on 16 vCPUs (Intel Xeon).", "r²SCAN single point (24 atoms, 72 k-points, spin-polarised): 3.2 min on 16 vCPUs (Intel Xeon).", "Together these used 1.8 vCPU-hours."]}}